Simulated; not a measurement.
{"formula": "SrCa3S4", "space_group": "Cmmm", "property": "Seebeck coefficient against doping and temperature", "of": {"carriers": "electrons"}, "method": {"name": "Boltzmann equation at a constant relaxation time, on r²SCAN's bands with spin–orbit coupling", "program": "The DFT code and BoltzTraP2 26.3.1", "known_error": "In our only tests with gaps over 1 eV in r²SCAN, on three oxides and TiCoSb, whose gaps reach 2.2 eV, it fell short of all 14 measured coefficients, typically by a third."}, "notes": ["BoltzTraP2 interpolated the bands from 233 k-points that symmetry leaves distinct, and misses further points near the edges by about 1 meV.", "Each mass is that of one parabolic band with as many electrons and the same conductivity or Seebeck coefficient.", "The values without an axis are for grains of all orientations side by side.", "While one sign of carrier conducts, the coefficient depends on how the relaxation time changes with energy, and not on its length. The second set of values has scattering in proportion to the density of states, which in doped crystals missed measurements by more, nearly always falling short, and sometimes had the wrong sign.", "The highest power factor is sought among the dopings of 10¹⁷ to 10²¹ per cm³ that give the coefficient the carriers' own sign, and leave the Fermi level within 0.5 eV of the gap.", "Doping only moves the Fermi level in the static crystal's bands, which is crude at 10²¹ per cm³. Phonon drag and polarons are left out, and whether the crystal can be so doped or so heated isn't calculated.", "The remaining notes are on the crystal's structure and ground state.", "The gap in r²SCAN is typically 20 to 30% too narrow, by our tests."], "structure": {"cell": {"a": 8.187, "b": 11.575, "c": 4.09}, "sites": [["Sr", "2a", 0, 0, 0], ["Ca", "2b", 0.5, 0, 0], ["Ca", "4f", 0.25, 0.25, 0.5], ["S", "4h", 0.259, 0, 0.5], ["S", "4i", 0, 0.2545, 0]], "relaxed_in": "r²SCAN", "starting_structure": "a calculated one from the Alexandria database"}, "values": {"net_doping_per_cm3": [1e+18, 1e+19, 1e+20, 1e+21], "seebeck_coefficient_microvolt_per_K": {"300 K": [-502, -306, -130, -33], "600 K": [-593, -396, -206, -65], "900 K": [-646, -448, -255, -95]}, "seebeck_coefficient_with_scattering_by_density_of_states_microvolt_per_K": {"300 K": [-441, -251, -95, -18], "600 K": [-542, -345, -162, -40], "900 K": [-596, -398, -208, -63]}, "seebeck_coefficient_by_axis_microvolt_per_K": {"a": {"300 K": [-504, -308, -131, -33], "600 K": [-594, -396, -206, -66], "900 K": [-647, -449, -256, -96]}, "b": {"300 K": [-498, -303, -129, -32], "600 K": [-591, -394, -204, -65], "900 K": [-645, -447, -254, -95]}, "c": {"300 K": [-504, -308, -131, -32], "600 K": [-594, -397, -206, -65], "900 K": [-647, -449, -255, -94]}}, "conductivity_over_relaxation_time_1e18_per_ohm_m_s": {"300 K": [0.063, 0.63, 6.3, 59], "600 K": [0.062, 0.62, 6.2, 59], "900 K": [0.061, 0.61, 6.1, 58]}, "conductivity_over_relaxation_time_by_axis_1e18_per_ohm_m_s": {"a": {"300 K": [0.061, 0.61, 6.2, 58], "600 K": [0.061, 0.61, 6.1, 58], "900 K": [0.061, 0.61, 6.0, 58]}, "b": {"300 K": [0.066, 0.66, 6.5, 60], "600 K": [0.064, 0.64, 6.4, 59], "900 K": [0.063, 0.63, 6.2, 59]}, "c": {"300 K": [0.061, 0.61, 6.2, 59], "600 K": [0.061, 0.61, 6.1, 58], "900 K": [0.061, 0.61, 6.1, 58]}}, "fermi_level_above_the_conduction_band_bottom_eV": {"300 K": [-0.08, -0.02, 0.07, 0.33], "600 K": [-0.22, -0.1, 0.04, 0.32], "900 K": [-0.38, -0.2, -0.01, 0.31]}, "conductivity_mass_in_electron_masses": {"300 K": [0.45, 0.45, 0.45, 0.48], "600 K": [0.45, 0.45, 0.45, 0.48], "900 K": [0.46, 0.46, 0.46, 0.48]}, "seebeck_mass_in_electron_masses": {"300 K": [1.1, 1.1, 1.1, 1.1], "600 K": [1.1, 1.1, 1.1, 1.1], "900 K": [1.1, 1.1, 1.1, 1.1]}, "highest_power_factor_over_relaxation_time_1e10_W_per_m_K2_s": {"300 K": 11, "600 K": 30, "900 K": 55}, "doping_at_that_power_factor_per_cm3": {"300 K": 1e+20, "600 K": 3e+20, "900 K": 5e+20}, "seebeck_coefficient_at_that_power_factor_microvolt_per_K": {"300 K": -128, "600 K": -131, "900 K": -130}, "gap_of_these_bands_eV": 2.78}, "ground_state": {"method": "r²SCAN", "program": "dft", "energy_above_hull_meV_per_atom": 15, "magnetic_order": "none"}, "notes_on_the_results": {"notes": ["The bands have a gap of 2.78 eV, against a gap of 2.81 eV without spin–orbit coupling.", "Within 0.3 eV of their bottom, the conduction bands have minima at the zone-boundary point k = (0, 1, 0.5) (one valley), at Γ (one valley, 0.01 eV higher) and at the zone-boundary point k = (0, 1, 0.5) (one valley, 0.02 eV higher). Here k is in the reciprocal axes of the conventional cell. Valleys with a barrier of under 15 meV between them count as one."]}, "run_times": {"this_property": ["r²SCAN+SOC single point with band energies, 3 runs (8 atoms, 54 k-points): from 6 s (bands at 48 k-points) to 35 s (bands at 108 k-points) on 16 vCPUs, summing to 52 s.", "BoltzTraP2, band interpolation and Boltzmann transport (8 atoms, 11 bands, 233 irreducible k-points): 5 s on 4 vCPUs (Intel Xeon).", "BoltzTraP2, band interpolation and search for valleys (8 atoms, 11 bands, 233 irreducible k-points): 3 s on 4 vCPUs (Intel Xeon).", "Together these used 14 vCPU-minutes."]}}